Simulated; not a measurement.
{"material": "amorphous Si₉₄Al₆ oxynitride with 38% N", "family": "silicate glasses and oxynitrides", "design": {"base": "Si", "second": "Al", "second_percent": 6, "third": null, "third_percent": 0, "fourth": null, "fourth_percent": 0, "nitrogen": 38}, "nominal_atomic_percent": {"Al": 2.26, "N": 23.69, "O": 38.65, "Si": 35.4}, "method": "One cell of this glass, which learned potentials quenched from the melt and DFT then relaxed. One cell's values scatter about the glass's. Springs kept the hot anions from pairing. So fast a quench leaves more disorder than a real glass has, and the composition may really crystallise or unmix. VASP then calculated the cells in r²SCAN+rVV10 at one k-point, without spin. A cell counts as relaxed if no force is over 0.15 eV/Å. A learned potential proposes how the ions follow a strain or a field, and directions in which it slides are pinned. That can leave one cell's modulus a fifth too high. The moduli are Voigt's averages, an upper bound. Neighbours are counted within 1.32 times the cation's usual distance to its three nearest anions, and their means are over the cations. The mean bond length averages each kind of bond's median. The formation energy is from the elements' crystals and molecules, whose runs had their own cutoff and k-meshes, with no correction. The electrons' responses are plain r²SCAN's. The spectrum is of independent electrons on a finer mesh, with the empty bands raised by HSE06's shift. Tauc's line is fitted where α is 30,000 to 200,000 per cm, and no gap is given where it ends well below the cells' lowest transitions. The index is at 633 nm, from ε∞ in a finite field, with that spectrum's dispersion.", "check_against_measurements": {"summary": "Against measurements on dense films and bulk glasses of oxides and oxynitrides, this method's mean error, and its root-mean-square error in a change, were: density 1% low and 5% (45 cases); Young's modulus 18% low and 21% (29 cases); index 1% high and 3% (34 cases); dielectric constant κ 3% low and 37% (76 cases); Tauc gap 13% low and 23% (31 cases, and 1 with no value). Over amorphous materials of all sorts, they were 1% high and 2% for 50 bond lengths, and 1% high and 13% for 53 coordination numbers. No formation energy or thermal conductivity was compared.", "properties": {"density": {"bar": "met", "least_change_taken_as_resolved": "12%"}, "Young's modulus": {"bar": "missed, with an error in a change of 21% (23% among films), against a bar of 11% and 64% for predicting no change", "least_change_taken_as_resolved": "26%"}, "refractive index": {"bar": "missed, with an error in a change of 4.1% among films, against a bar of 3.5% and 19% for predicting no change", "least_change_taken_as_resolved": "7%"}, "dielectric constant κ": {"bar": "missed, with an error in a change of 37% (45% among films), against a bar of 15% and 90% for predicting no change", "least_change_taken_as_resolved": "57%"}, "Tauc gap": {"bar": "missed, with an error in a change of 23%, against a bar of 9% and 39% for predicting no change", "least_change_taken_as_resolved": "26%"}, "mean bond length": {"bar": "missed, with an error in a change of 2.7% among films, against a bar of 2% and 22% for predicting no change", "least_change_taken_as_resolved": "4%"}, "mean coordination number": {"bar": "missed, with an error in a change of 13% (15% among films), against a bar of 10% and 69% for predicting no change", "least_change_taken_as_resolved": "17%"}}}, "atoms_in_the_cell": {"Al": 2, "N": 24, "O": 39, "Si": 36}, "density_g_per_cm3": 2.836, "youngs_modulus_gpa": 155.526, "mean_coordination": 4.026, "mean_bond_length_angstrom": 1.687, "formation_energy_ev_per_atom": -2.141, "bulk_modulus_gpa": 121.802, "shear_modulus_gpa": 60.413, "failures": [], "structure_from_the_learned_potential": {"cubic_cell_side_angstrom": 10.586, "positions_angstrom": {"Al": [[5.627, 7.658, 1.922], [8.216, 10.272, 7.956]], "N": [[5.383, 8.743, 0.444], [0.478, 1.116, 5.006], [2.508, 0.082, 7.087], [0.855, 8.303, 3.051], [9.055, 8.225, 4.5], [0.206, 5.608, 3.905], [3.807, 8.344, 2.463], [5.685, 1.94, 4.792], [1.495, 1.1, 9.585], [6.938, 8.76, 2.544], [7.152, 10.281, 4.466], [0.061, 7.042, 5.882], [9.224, 5.203, 9.983], [0.943, 4.356, 1.261], [1.141, 0.476, 2.089], [6.822, 3.282, 2.717], [9.827, 3.984, 5.983], [2.354, 9.398, 4.905], [4.932, 0.255, 2.62], [0.233, 2.932, 3.455], [6.371, 6.063, 2.359], [7.313, 0.768, 1.558], [3.467, 4.493, 10.337], [6.872, 3.872, 6.197]], "O": [[4.901, 5.32, 4.52], [5.815, 6.103, 7.08], [3.347, 4.703, 2.423], [4.092, 8.198, 6.574], [2.887, 1.563, 3.901], [5.373, 2.583, 0.419], [2.3, 7.381, 10.047], [1.593, 5.108, 6.613], [2.705, 2.356, 1.212], [4.121, 4.035, 6.846], [7.577, 5.045, 4.215], [2.706, 3.972, 4.766], [8.405, 8.681, 7.218], [1.239, 5.282, 9.33], [9.078, 4.757, 2.084], [9.593, 0.727, 8.167], [10.252, 2.916, 9.631], [5.717, 8.423, 8.427], [8.554, 5.851, 7.545], [5.686, 4.029, 8.778], [0.799, 9.219, 0.354], [8.225, 3.343, 8.226], [1.998, 2.613, 7.205], [7.851, 3.026, 0.247], [3.776, 6.359, 8.396], [0.017, 9.564, 6.472], [7.696, 9.821, 9.817], [6.469, 7.49, 4.832], [7.544, 7.259, 9.771], [9.305, 9.517, 1.742], [9.617, 0.779, 0.121], [3.901, 2.025, 8.903], [8.38, 2.257, 4.712], [2.746, 6.684, 4.205], [4.682, 10.521, 5.426], [0.174, 6.733, 0.767], [10.158, 7.599, 9.065], [6.871, 0.464, 7.124], [3.289, 10.468, 0.476]], "Si": [[9.593, 8.333, 6.18], [2.754, 5.879, 9.521], [6.313, 0.546, 5.644], [4.264, 9.643, 1.44], [10.46, 7.304, 4.1], [6.954, 3.114, 4.547], [8.397, 4.294, 6.927], [2.091, 0.944, 0.65], [6.597, 10.396, 2.792], [7.53, 4.823, 2.518], [5.622, 4.476, 7.194], [7.478, 8.619, 4.135], [0.278, 5.383, 5.678], [10.581, 4.426, 2.693], [8.461, 10.454, 0.698], [0.353, 9.511, 1.915], [8.795, 3.612, 9.688], [6.764, 2.379, 1.261], [2.538, 8.213, 3.601], [4.405, 1.068, 4.004], [6.255, 6.076, 4.101], [6.517, 8.539, 9.83], [10.399, 1.322, 9.411], [2.605, 3.879, 6.397], [1.215, 10.399, 5.848], [0.728, 7.776, 10.256], [2.536, 1.42, 8.218], [2.614, 3.976, 1.171], [3.376, 5.21, 3.951], [1.261, 1.518, 3.494], [3.488, 9.611, 6.149], [4.874, 7.282, 7.645], [8.831, 6.561, 9.022], [0.211, 5.264, 0.027], [9.973, 2.549, 4.933], [4.61, 3.276, 9.736]]}}, "structure_relaxed_by_dft": {"cubic_cell_side_angstrom": 10.584, "positions_angstrom": {"Al": [[5.629, 7.656, 1.918], [8.215, 10.281, 7.957]], "N": [[5.388, 8.747, 0.448], [0.49, 1.118, 5.004], [2.513, 0.07, 7.089], [0.855, 8.302, 3.053], [9.059, 8.221, 4.508], [0.21, 5.605, 3.918], [3.809, 8.343, 2.457], [5.691, 1.948, 4.784], [1.492, 1.095, 9.582], [6.943, 8.754, 2.546], [7.144, 10.272, 4.473], [0.058, 7.035, 5.898], [9.216, 5.209, 9.982], [0.945, 4.376, 1.264], [1.139, 0.473, 2.09], [6.827, 3.272, 2.713], [9.83, 3.976, 5.985], [2.361, 9.398, 4.899], [4.934, 0.247, 2.623], [0.232, 2.933, 3.453], [6.374, 6.065, 2.366], [7.309, 0.763, 1.554], [3.464, 4.496, 10.332], [6.876, 3.865, 6.202]], "O": [[4.895, 5.312, 4.523], [5.815, 6.097, 7.081], [3.353, 4.685, 2.427], [4.113, 8.195, 6.548], [2.892, 1.57, 3.892], [5.366, 2.58, 0.424], [2.302, 7.382, 10.042], [1.601, 5.104, 6.626], [2.693, 2.358, 1.211], [4.123, 4.018, 6.851], [7.564, 5.023, 4.217], [2.694, 3.971, 4.771], [8.398, 8.687, 7.225], [1.229, 5.287, 9.321], [9.077, 4.768, 2.091], [9.593, 0.739, 8.153], [10.254, 2.923, 9.643], [5.701, 8.426, 8.426], [8.554, 5.85, 7.542], [5.688, 4.037, 8.788], [0.803, 9.228, 0.356], [8.227, 3.338, 8.227], [1.996, 2.598, 7.205], [7.845, 3.026, 0.245], [3.764, 6.356, 8.376], [0.019, 9.561, 6.471], [7.692, 9.825, 9.806], [6.475, 7.481, 4.832], [7.534, 7.262, 9.76], [9.3, 9.508, 1.738], [9.613, 0.777, 0.113], [3.906, 2.021, 8.907], [8.383, 2.25, 4.71], [2.743, 6.68, 4.195], [4.682, 10.537, 5.434], [0.168, 6.748, 0.761], [10.149, 7.613, 9.058], [6.864, 0.469, 7.132], [3.291, 10.476, 0.472]], "Si": [[9.591, 8.328, 6.19], [2.748, 5.878, 9.511], [6.318, 0.561, 5.644], [4.265, 9.646, 1.434], [10.464, 7.298, 4.107], [6.959, 3.125, 4.543], [8.401, 4.289, 6.927], [2.081, 0.943, 0.65], [6.599, 10.392, 2.794], [7.525, 4.816, 2.513], [5.626, 4.465, 7.197], [7.486, 8.614, 4.136], [0.283, 5.378, 5.691], [10.582, 4.434, 2.697], [8.458, 10.453, 0.698], [0.35, 9.509, 1.92], [8.792, 3.617, 9.69], [6.76, 2.373, 1.26], [2.539, 8.21, 3.592], [4.412, 1.078, 3.997], [6.248, 6.069, 4.104], [6.51, 8.543, 9.825], [10.398, 1.329, 9.405], [2.605, 3.868, 6.403], [1.219, 10.393, 5.845], [0.728, 7.788, 10.247], [2.541, 1.41, 8.223], [2.61, 3.979, 1.168], [3.369, 5.203, 3.952], [1.266, 1.525, 3.489], [3.493, 9.607, 6.141], [4.87, 7.277, 7.635], [8.828, 6.565, 9.019], [0.205, 5.27, 0.028], [9.976, 2.543, 4.932], [4.608, 3.276, 9.74]]}}, "run_times": ["melt and quench on the learned potential PET-MAD-S 1.6 (with VASP's single points, to correct its pressure), 6 runs (98 to 101 atoms): 6,389 to 8,489 s each on 4 vCPUs (AMD EPYC).", "r²SCAN+rVV10 relaxation in VASP, 6 runs (98 to 101 atoms): 223 to 512 s each on 16 vCPUs (AMD EPYC).", "r²SCAN response to a field in VASP, 4 runs (98 to 101 atoms): 648 to 1,506 s each on 16 vCPUs (AMD EPYC).", "r²SCAN response to a field in VASP (again, by damped steps, as the Born charges had missed their sum rule), 2 runs (101 atoms): 1,867 to 2,035 s each on 16 vCPUs (AMD EPYC).", "r²SCAN+rVV10 force constants in VASP, 4 runs (98 to 101 atoms): 424 to 717 s each on 16 vCPUs (AMD EPYC).", "r²SCAN+rVV10 elastic constants in VASP, 6 runs (98 to 101 atoms): 532 to 1,091 s each on 16 vCPUs (AMD EPYC, Intel Xeon).", "HSE06 levels in VASP, 4 runs (98 to 101 atoms): 119 to 161 s each on 16 vCPUs (AMD EPYC).", "r²SCAN optical spectrum in VASP, 4 runs (98 to 101 atoms): 331 to 745 s each on 16 vCPUs (AMD EPYC, Intel Xeon)."]}